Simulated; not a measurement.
{"formula": "Sr4Y2Cu4Fe2O15", "space_group": "Fmmm", "property": "magnetic ordering temperature, exchange couplings and magnons", "method": {"name": "r²SCAN linear response, with a classical Monte Carlo", "program": "The DFT code and UppASD 6.0.2", "known_error": "On insulators it came within a fifth of the measured ordering temperature for 10 of 16 in our first test, but within a quarter for only 3 of 11 in a second, where it gave 0.5 to 5 times the measured one."}, "notes": ["These values belong to the calculated collinear order, which may well not be the real one, and another order would have others.", "The spins are turned slightly, with all the electrons free to relax, and the energy is mapped on E = −Σ J e·e over pairs of unit vectors, so a positive J favours parallel spins.", "The response is on a k-mesh of 72 points, with 282 empty bands and a smearing of 0.05 eV.", "The response leaves out the U with which the crystal was relaxed.", "The model leaves out anisotropy, which can hold a collinear order against a small gain.", "The Curie–Weiss temperature is much rougher than an ordering temperature, and can have the wrong sign where couplings compete.", "A coupling's neighbours are the number of such pairs that an atom of its first site has, on average.", "For Cr, Mn, Fe and Ni, r²SCAN's couplings are about 1.1 to 1.7 times too strong (judging by Alaei et al., arXiv:2504.15764). Classical spins order too low, which partly hides that in the temperature.", "On Cu, r²SCAN's magnons are probably too high, as Sr₂CuO₂Cl₂'s are by over half.", "The remaining notes are on the crystal's structure and ground state.", "In our tests on ten oxides and oxychlorides of divalent Cu, the gap in r²SCAN with a U missed measured ones by 0.4 eV on average, and was from 1.0 too narrow to 0.4 too wide.", "r²SCAN+U can choose the wrong magnetic order, or give one to a crystal that really has none.", "Where Cu is beyond divalent, the gap and the moments can be false: r²SCAN with a U gave both to LaCuO₃, whose films are paramagnetic metals (Wang et al., arXiv:2504.07369, 2025)."], "caution": "Some of these results are doubtful; see the notes after them.", "structure": {"cell": {"a": 7.678, "b": 7.689, "c": 22.351}, "sites": [["Sr", "16m", 0, 0.2422, 0.0925], ["Y", "8c", 0, 0.25, 0.25], ["Cu", "16n", 0.2479, 0, 0.3232], ["Fe", "8g", 0.2421, 0, 0], ["O", "4a", 0, 0, 0], ["O", "8e", 0.25, 0.25, 0], ["O", "8i", 0, 0, 0.18], ["O", "8i", 0, 0, 0.309], ["O", "16j", 0.25, 0.25, 0.1857], ["O", "16n", 0.2143, 0, 0.4206]], "relaxed_in": "r²SCAN+U (U = 3 eV on Cu and 2.5 eV on Fe)", "starting_structure": "a calculated one from the Materials Project"}, "values": {"neel_temperature_K": null, "mean_field_temperature_K": null, "curie_weiss_temperature_K": -465, "model_keeps_the_order": false, "magnon_bandwidth_meV": null, "mean_spins_with_what_they_induce_μB": {"Cu": 0.65, "Fe": 3.72}, "chief_couplings": [{"pair": "Cu–Cu", "distance_Å": 3.27, "neighbours": 1, "spins": "opposed", "J_meV": -1.9}, {"pair": "Cu–Cu", "distance_Å": 3.81, "neighbours": 1, "spins": "opposed", "J_meV": -13.6}, {"pair": "Cu–Cu", "distance_Å": 3.84, "neighbours": 2, "spins": "opposed", "J_meV": -20.2}, {"pair": "Cu–Cu", "distance_Å": 3.87, "neighbours": 1, "spins": "opposed", "J_meV": -23.8}, {"pair": "Cu–Cu", "distance_Å": 5.43, "neighbours": 4, "spins": "parallel", "J_meV": 5.6}, {"pair": "Fe–Fe", "distance_Å": 3.72, "neighbours": 1, "spins": "opposed", "J_meV": -126.8}, {"pair": "Fe–Fe", "distance_Å": 3.85, "neighbours": 2, "spins": "opposed", "J_meV": 6.7}, {"pair": "Cu–Fe", "distance_Å": 3.95, "neighbours": 1, "spins": "opposed", "J_meV": -5.5}]}, "ground_state": {"method": "r²SCAN+U", "program": "dft", "energy_above_hull_meV_per_atom": 36, "magnetic_order": "antiferromagnetic"}, "notes_on_the_results": {"notes": ["In this calculation it is an insulator, with a gap of 0.19 eV. That is judged on a k-mesh, between whose points so narrow a gap may close.", "All of one atom's couplings add up to: Cu +102, Fe +120 meV. In such a sum each counts as positive where it favours this order. The model fades them out between 7 and 14 Å, and each sum is of the faded ones, though the chief couplings are given whole. In the model, parallel spins lie 107 meV per spin above this order, with the structure held.", "Cooled in UppASD, the model ends in a spiral or canted state, 2.8 meV per spin below this order. That gain is 4.9% of the cooled state's energy. In that state the Fe–Fe pairs at 3.85 Å that are opposed in this order have a mean cosine of +0.90, and the Cu–Fe pairs at 3.95 Å that are opposed in this order have a mean cosine of −0.25.", "In a classical Monte Carlo (UppASD) the cooled state orders at 209 K, against 544 K in mean field. Since that state isn't the collinear order that was calculated, neither of its temperatures is given as a value. In one direction its order has next to no stiffness, since its layers or chains are hardly coupled or since couplings cancel, and a lone layer or chain of such spins never quite orders. So the Monte Carlo's figure is only an estimate: the temperature at which the order spreads across the finite sample that was simulated, or across one of its layers. Whether and where the real crystal orders would depend on its anisotropy and on quantum fluctuations, which are left out.", "With the same couplings, quantum spins that all had one S would have mean-field and Curie–Weiss temperatures (S + 1)/S times as large as these classical ones. But the model's moments differ in size, and if the real spins do too, no such factor holds."]}, "run_times": {"this_property": ["r²SCAN single point (27 atoms, 48 k-points, spin-polarised, light settings): 28 s on 16 vCPUs (AMD EPYC).", "r²SCAN single point with exchange couplings (27 atoms, 72 k-points, spin-polarised): 8.3 min on 16 vCPUs (AMD EPYC).", "UppASD, classical Heisenberg Monte Carlo temperature scan with the model's ground state (6 spins and 606 couplings per cell, supercells of some thousands of spins): 87 s on 16 vCPUs (AMD EPYC).", "Together these used 2.7 vCPU-hours."]}}